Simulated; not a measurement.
{"formula": "Hf4Fe3Cu", "space_group": "P4/mmm", "property": "magnetocrystalline anisotropy and orbital moments", "method": {"name": "r²SCAN with spin–orbit coupling, in the projected form, by second variation, summed by tetrahedra", "program": "dft", "known_error": "On 20 ferromagnetic metals in our tests, given their measured structures and orders, it had the measured easy direction for 16 and the anisotropy constant within a factor of two for 10, but another order can reverse its sign. r²SCAN has no unique form for spins that can tilt. On 60 random magnets with small cells, in the DFT code but with smearing, older PAW data and coarser k-meshes, the spin–orbit part in its multicollinear form, which we trust less, differed from the projected form's by a median of 21%, and had the other sign for 6. In the projected form, second variation came within 10% of self-consistent runs for 56 of the 58 of those that had both."}, "notes": ["In the calculated order, spins are opposed in all of the Fe1–Fe2 pairs at 3.15 Å and in none of the Fe1–Fe1 pairs at 3.17 Å. An element's sites are numbered as they come in the structure. The real crystal's pattern can be another.", "With so heavy an element, second variation can be a third off a self-consistent result.", "The anisotropy is for 0 K, and includes the dipolar energy. We haven't tested the orbital moments against measurements.", "The remaining notes are on the crystal's structure and ground state.", "r²SCAN puts the magnetic metals Cr, Fe and Co too low in energy beside many of their compounds, so one that has been made can seem unstable, most of all where that element is among its competing phases.", "r²SCAN can give a metal moments that are too large, or that the real one lacks, and can choose the wrong order."], "caution": "The crystal's structure or ground state is in some doubt; see the notes after the results.", "values": {"anisotropy_constant_MJ_per_m3": -2.84, "anisotropy_energy_meV_per_magnetic_atom": -0.75, "easy_plane_at_right_angles_to": "c", "direction_is_clear_of_the_k_point_error": true, "spin_magnetisation_T": 0.05, "orbital_moments_μB": {"spins along c": {"Hf2": -0.026, "Fe1": 0.013, "Fe2": 0.022}, "spins along a": {"Hf2": -0.021, "Fe1": 0.006, "Fe2": 0.016}}}, "structure": {"cell": {"a": 3.167, "c": 12.668}, "sites": [["Hf", "2g", 0, 0, 0.1223], ["Hf", "2g", 0, 0, 0.3668], ["Fe", "1c", 0.5, 0.5, 0], ["Fe", "2h", 0.5, 0.5, 0.2484], ["Cu", "1d", 0.5, 0.5, 0.5]], "relaxed_in": "r²SCAN", "starting_structure": "a calculated one from the Alexandria database"}, "ground_state": {"method": "r²SCAN", "program": "dft", "energy_above_hull_meV_per_atom": 71, "magnetic_order": "ferrimagnetic", "kind_of_order_is_decided_in_this_method": false}, "notes_on_the_results": {"notes": ["Spin–orbit coupling is added to the collinear state by second variation. In r²SCAN the spin moments within atomic spheres are Hf2 −0.20, Fe1 −1.20, Fe2 1.34 μB.", "The spins lie in the plane at right angles to c. Along c they cost 0.75 meV per magnetic atom more, so K = −2.84 MJ/m³, to within about 0.12 from the k-points and how they are summed.", "In meV per magnetic atom, the energy along a less that along c is made of −0.68 from spin–orbit coupling in second variation with smearing, −0.07 from removing the smearing and −0.01 from the dipolar fields between the atoms (without a sample's shape). Half the change in each element's spin–orbit energy is Hf −0.61, Fe +0.07, Cu +0.00. That splits what two elements cause together equally between them, and would add up to the first part if second order were exact.", "Orbital moments are means over a site's atoms, projected on orthogonalised (Löwdin) atomic orbitals, in second variation, and positive where parallel to the atom's spin.", "The anisotropy field 2|K|/M would be 136.6 T, but no field, magnetic hardness or energy product is given as a value where μ₀M is under 0.2 T.", "The dipolar part is summed over the spin density of the run without spin–orbit coupling. It leaves out each atom's field on itself, taking an atom to be all the points that lie nearest to it.", "In its projected form, r²SCAN sees the spin density only along the direction that is being tested, so a tilt of the spins away from that direction has no exchange field.", "The finest k-mesh has 7,776 points. The directions' energies are summed on it by tetrahedra, which have no smearing but converge more slowly with the k-mesh. The density, the spin and orbital moments and the elements' shares have a Gaussian smearing of 0.1 eV. The PAW data and the cutoff, of 561 eV, are the defaults of the DFT code.", "The remaining notes are on the crystal's structure and ground state.", "The magnetic order is undecided, since the lowest states are too close to rank with confidence."]}, "run_times": {"this_property": ["r²SCAN single point (8 atoms, 288 k-points, spin-polarised): 26 s on 4 vCPUs (Intel Xeon).", "NumPy and SciPy, dipolar sum over the spin density: 4 s on 4 vCPUs (Intel Xeon).", "r²SCAN single point with force-theorem magnetic anisotropy, continued from the converged state, 2 runs (8 atoms, 288 k-points, spin-polarised): 3.4 min (2,304-point k-mesh for the non-self-consistent bands) and 7.8 min (7,776-point k-mesh for the non-self-consistent bands) on 4 vCPUs (Intel Xeon).", "Together these used 47 vCPU-minutes."]}}